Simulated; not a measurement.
{"formula": "BAs", "crystal": "BAs", "space_group": "F-43m", "property": "how much a point defect lowers the lattice thermal conductivity", "of": {"defect": "P between the atoms", "charge": 1, "unpaired_electrons": 0, "masses_amu": {"P": 31.0}, "1e20_per_cm3_as_percent_of_the_atoms": 0.14}, "series": ["Defects between the atoms in BAs, at a charge of +1, as scatterers of heat", "P between the atoms in BAs, at each charge, as a scatterer of heat", "P between the atoms in different crystals, at a charge of +1, as a scatterer of heat"], "method": {"programs": "VASP 6.6.1 for the forces, phono3py 4.13 for three-phonon scattering and the Boltzmann equation, FourPhonon 1.3 for four-phonon scattering, and our own scripts for the sum over the three lowest branches, isotope scattering (by Tamura's formula), relaxations, force constants and T-matrix", "steps": ["The defect's spin and starting structure were taken from a separate search of ours in VASP, among several structures. ", "It was relaxed in r²SCAN in supercells of 64 and 216 sites, and from r²SCAN's structure in HSE06 and in PBEsol in 64, each at that method's own lattice constants, in a uniform background charge. Since one k-point can distort a defect in the small supercell, r²SCAN relaxed it there with 4 symmetric ones, and the force that one alone then leaves was taken out of the other two methods' relaxations. Its distances and stretching constants are given for the large supercell in r²SCAN, and for the small one in the other two.", "In each of those, force constants were calculated for the guest and its first neighbours, and for any far-moved or spin-bearing atoms and their neighbours, by moves of ±0.02 Å, with symmetry used for equivalent atoms. In r²SCAN's small supercell that was done for the nearest 19 atoms, out to about the second neighbours, and every method takes the outer ones' part from there. HSE06 and PBEsol take the change from the small supercell to the large one from r²SCAN. Further out, to about 9 Å, the change in the force constants comes from the defect's strain and the pure crystal's third-order constants.", "Each phonon's rate of scattering is the T-matrix's, which holds to all orders for one defect in an endless crystal (after Mingo and others, 2010). It's averaged over the defect's orientations, multiplied by the concentration, and added to the phonon's other rates. A rate that is given for a frequency is a weighted mean over the phonons within about 12% of it, each scaled to it as the fourth power (or within about 20% and as the square, for the pure crystal's). So near a sharp resonance it can be far from the rate at that very frequency. Mass and bonds interfere, so their separate parts don't add up to the whole. A resonance here is a frequency at which one scattering channel's phase shift rises through an odd multiple of π/2, where that channel scatters as strongly as it can. It may be sharp or very broad, and is counted only if the shift goes on by at least 0.1π before it falls back. The shifts are found with the crystal's spectrum smoothed over about 0.2% of its highest frequency, so a resonance that needs a sharper feature of that spectrum, such as a flat band's edge, isn't counted. In 200 tests on coarser grids of frequencies and wavevectors, 96% gave the same result within 3%. In the others the lowest resonance moved by up to 60%, or was found on only one grid.", "The pure crystal was relaxed in each method, at 0 K and with no thermal expansion. HSE06's was relaxed in r²SCAN with the hybrid's change in the forces and stress added, as found in a supercell of 64 atoms.", "Its harmonic force constants come from moving each atom by ±0.02 Å, in r²SCAN in a supercell of 216 atoms. HSE06's and PBEsol's are those, plus the method's own difference from r²SCAN in 64 atoms. Each supercell has one k-point, away from Γ, and a cutoff of 420 eV. The dipoles' long-range part has VASP's Born charges in PBEsol, and the electronic permittivity in r²SCAN from our DFT code.", "Its third- and fourth-order constants were fitted to the forces in small, randomly shaken supercells, in r²SCAN and in PBEsol. HSE06 has no fit of its own. It takes r²SCAN's, with the third order multiplied by 1.04, the ratio of the two methods' cubic forces in one shaken supercell.", "The conductivity is the lattice's alone, with three-phonon, four-phonon and natural isotope scattering, and is a mean over directions unless one is named. Relaxation times were summed over a mesh of 29,791 wavevectors, except in the three lowest branches, which our own script summed over 6,000 distinct ones that crowd towards Γ. There the three- and four-phonon rates are interpolated, with the three-phonon ones near Γ calculated on meshes two and four times as fine. For longer waves than were calculated, both are taken to fall as the square of the frequency. What the full solution of the Boltzmann equation adds to the relaxation times' result was taken from a mesh of 9,261 wavevectors, and the tunnelling between branches was added."], "known_error": "This method missed our pass mark against measurements at 300 K. For 11 impurities that give few free carriers, r²SCAN's added thermal resistivity is typically off by a factor of 1.6, either way, where the mark was 1.5. The worst three are off by 2.5 to 3, and the conductivity itself typically by 22%. Of 21 pairs of their samples that differ clearly, 15 are in the right order. A twelfth impurity gave no result. No interstitial is in that check. It's much worse for dopants that give free carriers. For five in Si, 3C-SiC and GaN, the measured added resistivity is typically four times r²SCAN's, and can be far more, probably because the carriers' own scattering is left out. So these values aren't those of a crystal with that many free carriers. The change in the force constants is cut off beyond the nearest atoms, in every method alike. Against r²SCAN's own forces for a frozen sound wave, on ten dopants, that put the bonds' part of the scattering off by about 10% in the middle of the acoustic band, and by a typical factor of 1.5 (2.7 at worst) at the lowest frequencies tested, either way. Against published calculations of 12 defects, r²SCAN's added resistivity is within 40% for nine. For three shallow dopants it's about two to four times smaller than theirs, which we haven't explained."}, "structure": {"host": {"sites_in_r²SCAN": [["B", "4a", 0.0, 0.0, 0.0], ["As", "4c", 0.25, 0.25, 0.25]], "starting_structure": "a measured one from the Crystallography Open Database"}, "the_guest's_place_in_r²SCAN_as_fractions_of_the_cell": [0.31, 0.106, 0.606], "nearby_atoms_in_r²SCAN_in_Å_from_the_guest_with_x_along_a_and_y_in_the_plane_of_a_and_b": [["P", 0.0, 0.0, 0.0], ["B", 1.66, -0.46, -0.46], ["As", -0.56, -1.97, 0.85], ["As", -0.56, 0.85, -1.97], ["B", -1.61, -0.55, 1.99], ["B", -1.61, 1.99, -0.55], ["As", 2.47, 0.81, 0.81], ["B", 0.94, 1.85, 1.85], ["As", -2.74, 0.69, 0.69], ["As", -0.29, 0.66, 3.08], ["As", -0.29, 3.08, 0.66], ["As", 2.27, -1.77, -1.77], ["B", -1.59, -3.0, -0.54], ["B", -1.59, -0.54, -3.0], ["B", 0.93, -2.93, 1.9], ["B", 0.93, 1.9, -2.93], ["As", -2.72, -1.72, -1.72]]}, "notes": {"on all the methods": ["These values are for this defect alone, spread at random, with no clusters or precipitates. The higher concentrations may be far more than the crystal can dissolve.", "A charged defect comes with free carriers or with other defects that balance its charge, and their own scattering is left out, as is any heat that carriers conduct. For a shallow dopant, the free carriers can scatter more than the dopant does.", "Spin–orbit coupling is left out.", "In r²SCAN, the added resistivity at 1e20 per cm³ changes by 6.8% without the finest mesh of wavevectors, by relaxation times, and by 1.3% if the second neighbours' own force constants come from the strain alone.", "In the small supercell, one k-point leaves a force of up to 0.47 eV/Å in r²SCAN on the structure that was relaxed with several. So the defect feels its periodic images strongly there, and the other methods' differences from r²SCAN are less sure.", "The pure crystal's own force constants and scattering rates were calculated once beforehand, in 80 core-hours, which the runs below leave out.", "VASP prints its BRMIX warning once in a charged cell's first, rough run, since that starts from neutral atoms' density. That one is harmless."], "on r²SCAN": ["Left free, it lost some of the symmetry of r²SCAN's structure in the small supercell, but gained only 5 meV by that. The single k-point lacks that symmetry too and is the likely cause, so it was relaxed again with the symmetry held, and that is the structure used."], "on HSE06": ["Left free, it lost some of the symmetry of r²SCAN's structure in the small supercell, but gained under 1 meV by that. The single k-point lacks that symmetry too and is the likely cause, so it was relaxed again with the symmetry held, and that is the structure used."], "on PBEsol": ["Left free, it lost some of the symmetry of r²SCAN's structure in the small supercell, but gained under 1 meV by that. The single k-point lacks that symmetry too and is the likely cause, so it was relaxed again with the symmetry held, and that is the structure used."]}, "run_times": ["r²SCAN relaxation in VASP, 3 runs (65 to 217 atoms): 396 to 579 s each on 32 vCPUs (Intel Xeon).", "r²SCAN relaxation in VASP (65 atoms): 34 s on 16 vCPUs (AMD EPYC).", "r²SCAN force constants in VASP (65 atoms): 1,592 s on 16 vCPUs (Intel Xeon).", "the change in the force constants, and the supercell's stability, 5 runs: 1 to 3 s each on 4 vCPUs (AMD EPYC, Intel Xeon).", "r²SCAN force constants in VASP, 8 runs (217 atoms): 478 to 1,835 s each on 32 vCPUs (AMD EPYC, Intel Xeon).", "the T-matrix, and the Boltzmann equation in phono3py, 3 runs: 223 to 279 s each on 16 vCPUs (AMD EPYC, Intel Xeon).", "the scattering's phase shifts, for any resonances, 3 runs: 68 to 77 s each on 16 vCPUs (Intel Xeon).", "HSE06 relaxation in VASP, 2 runs (65 atoms): 315 to 344 s each on 16 vCPUs (AMD EPYC, Intel Xeon).", "HSE06 force constants in VASP, 2 runs (65 atoms): 1,367 to 2,160 s each on 16 vCPUs (Intel Xeon).", "PBEsol relaxation in VASP, 2 runs (65 atoms): 63 to 80 s each on 16 vCPUs (AMD EPYC, Intel Xeon).", "PBEsol force constants in VASP (65 atoms): 610 s on 16 vCPUs (AMD EPYC)."]}